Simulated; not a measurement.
{"formula": "C12H19Cl2N3OPd", "space_group": "P-1", "property": "refractive index and optical absorption", "method": {"name": "r²SCAN+rVV10 by independent particles, moved to HSE06's gap, without excitons, local fields, phonons or spin–orbit coupling", "program": "dft", "known_error": "In our tests on three crystals of molecules or rare-gas atoms the refractive index was 6 to 9% too high, partly because their relaxed cells are denser than the measured ones."}, "notes": ["If this gap lies between the filled and the empty d levels of Pd, excitations within that shell can absorb light far below it.", "The onsets rest on HSE06's gap, which is too narrow in such crystals, and leave out excitons, which lower a real edge and so take back much of that error, or reverse it. In our two tests, that gap lay 0.3 and 0.4 eV above the measured edge of absorption.", "Coordinates of k are in the reciprocal axes of the conventional cell.", "The remaining notes are on the crystal's structure and ground state.", "In a crystal of molecules, the gap in r²SCAN+rVV10 was typically 35 to 45% narrower than by G₀W₀ in our tests."], "caution": "Some of these results are doubtful; see the notes after them.", "structure": {"cell": {"a": 8.693, "b": 8.842, "c": 11.066, "alpha": 69.69, "beta": 79.36, "gamma": 69.45}, "sites": [["N", "2i", 0.0028, 0.1793, 0.106], ["N", "2i", 0.1601, 0.6006, 0.0186], ["N", "2i", 0.4683, 0.2532, 0.3657], ["H", "2i", -0.0342, 0.2667, 0.3165], ["H", "2i", 0.0174, 0.4624, 0.8254], ["H", "2i", 0.043, 0.9825, 0.7177], ["H", "2i", 0.0824, 0.8494, 0.1333], ["H", "2i", 0.1309, 0.693, 0.3645], ["H", "2i", 0.1276, 0.2677, 0.5156], ["H", "2i", 0.1275, 0.9082, 0.4756], ["H", "2i", 0.206, 0.3988, 0.5649], ["H", "2i", 0.2279, 0.1766, 0.9833], ["H", "2i", 0.2655, 0.9014, 0.1111], ["H", "2i", 0.2776, 0.1051, 0.2264], ["H", "2i", 0.2691, 0.3803, 0.1596], ["H", "2i", 0.3077, 0.6179, 0.2687], ["H", "2i", 0.2745, 0.1749, 0.6365], ["H", "2i", 0.3059, 0.967, 0.46], ["H", "2i", 0.364, 0.3937, 1.0009], ["H", "2i", 0.3936, 0.5152, 0.0885], ["H", "2i", 0.3809, 0.6686, 0.4562], ["H", "2i", 0.4424, 0.7984, 0.3076], ["Pd", "2i", 0.3392, 0.7381, 0.7736], ["C", "2i", 0.0052, 0.6229, 0.0815], ["C", "2i", 0.0666, 0.0368, 0.2195], ["C", "2i", 0.098, 0.2387, 0.9969], ["C", "2i", 0.1637, 0.8771, 0.1815], ["C", "2i", 0.1557, 0.7214, 0.9035], ["C", "2i", 0.1703, 0.0817, 0.2909], ["C", "2i", 0.2326, 0.7285, 0.299], ["C", "2i", 0.2346, 0.2773, 0.5471], ["C", "2i", 0.233, 0.9324, 0.4093], ["C", "2i", 0.3062, 0.4641, 0.0697], ["C", "2i", 0.335, 0.7743, 0.3708], ["C", "2i", 0.3645, 0.264, 0.4464], ["O", "2i", 0.0833, 0.2335, 0.3248], ["Cl", "2i", 0.2972, 0.5294, 0.7146], ["Cl", "2i", 0.3783, 0.9401, 0.8421]], "relaxed_in": "r²SCAN+rVV10", "starting_structure": "a measured one from the Crystallography Open Database"}, "values": {"refractive_index_at_long_wavelengths": 1.7, "electronic_permittivity": 2.88, "refractive_index_at_589_nm": 1.72, "refractive_index_at_589_nm_by_polarisation": {"at 43° from c": 1.67, "at 4° from b": 1.71, "at 47° from a": 1.78}, "birefringence_at_long_wavelengths": 0.098, "birefringence_at_589_nm": 0.105, "abbe_number": 37, "onset_of_direct_absorption_at_1_per_μm_eV": 4.57, "onset_above_band_gap_eV": 0.41, "onset_of_direct_absorption_at_10_per_μm_eV": 6.05, "direct_absorption_at_589_nm_per_μm": 0, "efficiency_of_an_ideal_solar_cell_0.5_μm_thick_by_direct_absorption_percent": 0.0}, "ground_state": {"method": "r²SCAN+rVV10", "program": "dft", "energy_above_hull_meV_per_atom": 192, "magnetic_order": "none"}, "notes_on_the_results": {"notes": ["Every transition is moved up by 1.24 eV, which makes the least direct gap 4.24 eV, as in HSE06. The band gap in HSE06 is 4.16 eV, and without phonons nothing is absorbed between the two.", "The transition across r²SCAN+rVV10's least direct gap, at a point near k = (0.45, 0.06, 0.48), is forbidden or nearly so: its Kane energy 2|p|²/m is under 0.01 eV. The first transition at that point whose mean Kane energy is 1 eV or more lies 1.82 eV higher.", "Direct absorption that is under 1 per μm, but can still matter in a thick piece, begins at the least direct gap of 4.24 eV.", "Some polarisation reaches 1 per μm at 4.28 eV, but from 4.98 to 5.40 eV none does, and only at 6.02 eV do they all. The first polarisation lies at 9° from b and the last at 46° from a, 83° apart. In between, the strongest absorption falls back to 0.01 per μm, at 5.05 eV.", "Up to 11 eV, the mean ε₂, smoothed by 0.1 eV, has 5 peaks, of which the lowest in energy and the most prominent are 0.40 at 4.8 eV, 4.1 at 6.3 eV, 2.4 at 7.2 eV and 3.0 at 8.0 eV.", "A weaker band lies below the main absorption, and the onset at 1 per μm may be either's.", "The remaining notes are on the crystal's structure and ground state.", "Its volume ends 7% smaller than in the measured structure from which it began. The calculation leaves out thermal and zero-point expansion."]}, "run_times": {"this_property": ["HSE06 single point with band energies (76 atoms, 12 k-points, bands at 8 k-points): 56 s on 32 vCPUs (Intel Xeon).", "r²SCAN+rVV10 single point with independent-particle optics (76 atoms, 24 k-points, 312 bands, k·p interpolation between the k-points): 68 s on 16 vCPUs (AMD EPYC).", "r²SCAN+rVV10 single point with independent-particle optics (76 atoms, 24 k-points, 1 k-point for the optics, 116 empty bands): 38 s on 16 vCPUs (AMD EPYC).", "Together these used 58 vCPU-minutes."]}}